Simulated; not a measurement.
{"formula": "La4Au3In", "space_group": "Pmm2", "property": "plasma frequency and Fermi velocity", "method": {"name": "r²SCAN", "program": "The DFT code and BoltzTraP2 26.3.1", "known_error": "In our tests on 28 metals, its plasma frequencies missed the measured ones by 13% in the median and were mostly too high, most of all in the magnets Fe and FeSn, at 1.7 and 2.6 times the measured."}, "notes": ["BoltzTraP2 interpolated the bands from 414 irreducible k-points. The sums over the Fermi surface are at 300 K, without spin–orbit coupling. The plasma frequency is Drude's, unscreened. All electrons are taken to have one mean free path λ, which isn't calculated. Correlations that make electrons heavier are left out.", "These are the figures of the magnetic order that is given, and can change much with that order."], "caution": "The crystal's structure or ground state is in some doubt; see the notes after the results.", "values": {"plasma_frequency_eV": 3.14, "rms_fermi_velocity_1e5_m_per_s": 3.7, "resistivity_times_mean_free_path_1e-16_ohm_m2": 19.9, "lowest_plasma_frequency_eV": 2.16, "highest_plasma_frequency_eV": 3.93, "resistivity_times_mean_free_path_along_best_axis_1e-16_ohm_m2": 13.4, "resistivity_times_mean_free_path_along_worst_axis_1e-16_ohm_m2": 37.9, "spin_polarisation_of_current_percent": -9}, "structure": {"cell": {"a": 4.072, "b": 4.841, "c": 11.734}, "sites": [["La", "1a", 0, 0, 0], ["La", "1b", 0, 0.5, 0.2917], ["La", "1c", 0.5, 0, 0.5122], ["La", "1d", 0.5, 0.5, 0.7733], ["Au", "1a", 0, 0, 0.7276], ["Au", "1b", 0, 0.5, 0.5604], ["Au", "1c", 0.5, 0, 0.2334], ["In", "1d", 0.5, 0.5, 0.0682]], "relaxed_in": "r²SCAN", "starting_structure": "a calculated one from the Alexandria database"}, "ground_state": {"method": "r²SCAN", "program": "dft", "energy_above_hull_meV_per_atom": 49, "magnetic_order": "ferromagnetic", "kind_of_order_is_decided_in_this_method": false}, "notes_on_the_results": {"notes": ["The plasma frequency is 3.93 eV along a, 3.08 along b and 2.16 along c, with a root mean square of 3.14.", "The resistivity times λ is 13.4 × 10⁻¹⁶ Ω m² along a, 20.0 along b and 37.9 along c, with a harmonic mean of 19.9.", "The mean plasma frequency is 2.12 eV for the majority spin and 2.32 eV for the minority spin, which add in squares. In these sums the two spins have 0.42 and 0.38 states per eV and atom, with root-mean-square velocities of 3.43 and 3.99 × 10⁵ m/s. With one relaxation time, the current's spin polarisation is 9%, in favour of the minority spin.", "The remaining notes are on the crystal's structure and ground state.", "The magnetic order is undecided, since a rougher run with opposed spins, which are slight within the atomic spheres, ended near or below parallel spins and wasn't followed up. DFT often gives a metal weak moments that the real one lacks, so this one's may not be real."]}, "run_times": {"this_property": ["r²SCAN single point with band energies, 5 runs (8 atoms, 378 k-points, spin-polarised): from 51 s (bands at 70 k-points) to 94 s (bands at 320 k-points) on 16 vCPUs (AMD EPYC), summing to 6.0 min.", "BoltzTraP2, band interpolation and Boltzmann transport, 3 runs (8 atoms, 15 bands): from 6 s (70 irreducible k-points) to 7 s (414 irreducible k-points) on 4 vCPUs (AMD EPYC), summing to 19 s.", "Together these used 98 vCPU-minutes."]}}